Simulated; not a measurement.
{"material": "IrGa on CdZnTe₂(001)", "family": "metallic compounds on III–V and II–VI semiconductors", "design": {"semiconductor": "CdZnTe2", "face": "(001)", "contact": "IrGa"}, "name": "IrGa on CdZnTe₂(001)", "semiconductor": "CdZnTe2", "semiconductor_face": "(001)", "contact": "IrGa", "contact_structure": "relaxed from COD 1523837", "contact_space_group": "Pm-3m", "spin": "none, so any magnetic order is left out", "terminating_element": null, "segregated_element": null, "method": "Periodic cells of alternating semiconductor and contact, each with two interfaces and its own orientation of the contact, which takes the strain. The learned potential PET-MAD chose each cell's endings and arrangement. Our DFT code then relaxed all but the semiconductor's middle in r²SCAN (PAW, 480 eV). A barrier joins r²SCAN's Fermi level to the bulk's HSE06 band edges through the electrostatic potential in that middle, with spin–orbit coupling in the valence edge. It and the interface energy are means of the cell's two interfaces. The interface energy is against the bulk semiconductor and the strained contact, whose strain energy is the learned potential's, at the chemical potentials given, which are in the middle of any range that is left free, and against the pure element for any added atoms. That with no reservoir has each cell at the potentials that favour it least, of those that the two crystals allow with the difference between the two mixed elements held as given. A relaxation has settled once its forces are under 0.12 eV/Å and the next step promises under 0.03 eV, or once they are under 0.35 eV/Å and two steps have gained under 0.03 eV.", "check_against_measurements": {"summary": "This method failed its comparison with measurements on such contacts. Against 47 published barriers of cleanly laid contacts on III–V crystals, nearly all pure metals and two on an antimony-covered face, it was 0.30 eV off (root mean square), and 0.19 eV too low on average. The difference between two contacts on one crystal was 0.22 eV off, which is worse than the 0.17 eV of predicting none, though the difference between two semiconductors under one metal did beat that. These compounds, the ordered alloys and interface energies are unchecked. So these values are this method's, and aren't known to be a real contact's.", "properties": {}}, "notes": ["every interface is clean and at 0 K; the search lets the outer 3 to 4 Å of each crystal mix, which for a reactive metal can take up most or all of the contact, as that may be only 11 Å thick", "the search is short and can miss the lowest arrangement, and the barriers have no image lowering or band bending", "the k-mesh is shifted to leave out the zone's centre, so states at a band's very edge aren't sampled; a negative barrier means that the Fermi level lies in the band, and its size is rough", "VASP supplied the band edges' small steps from the k-mesh to the true extrema, and the spin–orbit shift", "the two mixed elements' chemical potentials differ as the energies of formation of CdTe and ZnTe do, or as nearly as the contact allows", "CdZnTe₂ is an ordered crystal, which stands for the alloy with equal parts", "a parent compound's calculated gap is 0.2 to 0.4 eV too narrow, so this crystal's is probably narrower than the real alloy's", "the comparison with measurements above has no II–VI crystal; in a separate one, electron barriers on ZnS, ZnTe and CdTe were nearly 0.4 eV too low"], "caution": "Some of these results are doubtful; see the notes after them.", "electron_barrier_eV": 0.51, "hole_barrier_eV": 0.97, "hse06_band_gap_eV": 1.48, "interface_energy_J_per_m2": 0.85, "interface_energy_with_no_reservoir_J_per_m2": 1.23, "values_are": "means over the cells", "cells_without_a_result": 0, "barrier_standard_error_eV": 0.14, "barrier_standard_error_is": "from the difference between a cell's two interfaces", "chemical_potentials_against_the_elements_eV": {"Cd": -0.56, "Zn": -0.56, "Te": -0.56, "Ir": -0.43, "Ga": -0.43}, "cells": [{"contact_face": "(100)", "contact_strains_percent": [-1.6, -1.6], "area_angstrom2": 79.8, "formula": "Cd16Ga45Ir36Te36Zn16", "electron_barrier_eV": 0.55, "hole_barrier_eV": 0.93, "interface_energy_J_per_m2": 0.84, "rough_electron_barriers_at_the_semiconductors_upper_and_lower_faces_from_the_field_in_its_middle_eV": [0.87, 0.22], "k_mesh": [4, 4, 1], "largest_force_eV_per_angstrom": 0.074, "relaxation_settled": true, "thickest_mixed_layer_angstrom": 0.0, "contact_atoms": 81, "contact_atoms_over_3.6_angstrom_from_the_semiconductors": 64, "structure_from_the_learned_potential": {"lattice_angstrom": [[8.936, 0.0, 0.0], [0.0, 8.936, 0.0], [-2.403, -1.978, 42.799]], "species": ["Ga", "Ga", "Ga", "Ga", "Ga", "Ga", "Ga", "Ga", "Ga", "Ir", "Ir", "Ir", "Ir", "Ir", "Ir", "Ir", "Ir", "Ir", "Ga", "Ga", "Ga", "Ga", "Ga", "Ga", "Ga", "Ga", "Ga", "Te", "Te", "Te", "Te", "Cd", "Cd", "Cd", "Cd", "Te", "Te", "Te", "Te", "Zn", "Zn", "Zn", "Zn", "Te", "Te", "Te", "Te", "Cd", "Cd", "Cd", "Cd", "Te", "Te", "Te", "Te", "Zn", "Zn", "Zn", "Zn", "Te", "Te", "Te", "Te", "Cd", "Cd", "Cd", "Cd", "Te", "Te", "Te", "Te", "Zn", "Zn", "Zn", "Zn", "Te", "Te", "Te", "Te", "Cd", "Cd", "Cd", "Cd", "Te", "Te", "Te", "Te", "Zn", "Zn", "Zn", "Te", "Te", "Zn", "Te", "Te", "Ga", "Ga", "Ga", "Ga", "Ga", "Ga", "Ga", "Ga", "Ga", "Ir", "Ir", "Ir", "Ir", "Ir", "Ir", "Ir", "Ir", "Ir", "Ga", "Ga", "Ga", "Ga", "Ga", "Ga", "Ga", "Ga", "Ga", "Ir", "Ir", "Ir", "Ir", "Ir", "Ir", "Ir", "Ir", "Ir", "Ga", "Ga", "Ga", "Ga", "Ga", "Ga", "Ga", "Ga", "Ga", "Ir", "Ir", "Ir", "Ir", "Ir", "Ir", "Ir", "Ir", "Ir"], "cartesian_positions_angstrom": [[3.925, 6.315, -18.35], [0.881, 6.316, -18.352], [0.879, 3.263, -18.332], [3.928, 3.266, -18.33], [6.872, 6.322, -18.28], [3.945, 0.371, -18.272], [0.864, 0.372, -18.275], [6.871, 3.252, -18.263], [6.873, 0.381, -18.196], [2.403, 4.776, -16.9], [2.406, 7.824, -16.801], [8.352, 4.777, -16.749], [5.393, 4.781, -16.734], [2.404, 1.827, -16.685], [8.339, 7.82, -16.539], [5.408, 7.809, -16.516], [8.36, 1.821, -16.377], [5.391, 1.826, -16.372], [0.968, 6.263, -15.368], [3.83, 6.257, -15.353], [6.88, 6.217, -15.155], [0.973, 3.403, -15.201], [3.832, 3.4, -15.206], [3.824, 0.301, -15.127], [0.974, 0.298, -15.112], [6.87, 3.396, -15.094], [6.848, 0.301, -14.972], [2.393, 4.177, -12.922], [2.413, 8.902, -12.816], [7.122, 4.674, -12.757], [7.296, 0.161, -12.447], [2.163, 6.542, -11.17], [6.646, 2.448, -10.999], [2.188, 2.14, -10.962], [6.599, 6.863, -10.941], [4.354, 6.679, -9.34], [0.008, 6.683, -9.336], [4.447, 2.242, -9.296], [8.914, 2.264, -9.271], [0.008, -0.004, -7.832], [0.012, 4.483, -7.809], [4.463, -0.01, -7.824], [4.461, 4.463, -7.811], [6.702, 8.936, -6.376], [6.702, 4.468, -6.376], [2.234, 0.0, -6.376], [2.234, 4.468, -6.376], [6.702, 6.702, -4.653], [6.702, 2.234, -4.653], [2.234, 6.702, -4.653], [2.234, 2.234, -4.653], [8.936, 6.702, -2.929], [0.0, 2.234, -2.929], [4.468, 6.702, -2.929], [4.468, 2.234, -2.929], [0.0, 0.0, -1.464], [0.0, 4.468, -1.464], [4.468, 0.0, -1.464], [4.468, 4.468, -1.464], [6.702, 8.936, 0.0], [6.702, 4.468, 0.0], [2.234, 0.0, 0.0], [2.234, 4.468, 0.0], [6.702, 6.702, 1.724], [6.702, 2.234, 1.724], [2.234, 6.702, 1.724], [2.234, 2.234, 1.724], [8.936, 6.702, 3.447], [0.0, 2.234, 3.447], [4.468, 6.702, 3.447], [4.468, 2.234, 3.447], [0.0, 0.0, 4.912], [0.0, 4.468, 4.912], [4.468, 0.0, 4.912], [4.468, 4.468, 4.912], [6.702, 8.936, 6.376], [6.702, 4.468, 6.376], [2.234, 0.0, 6.376], [2.234, 4.468, 6.376], [6.685, 6.718, 8.091], [6.591, 2.239, 8.115], [2.277, 6.715, 8.088], [2.372, 2.237, 8.116], [4.48, 1.772, 9.886], [8.946, 6.785, 9.751], [8.947, 2.278, 9.711], [4.47, 6.537, 9.921], [4.518, 4.076, 10.944], [8.956, 4.504, 11.151], [8.906, 0.091, 11.17], [2.311, 4.682, 12.512], [6.683, 4.711, 12.507], [4.321, 7.106, 12.546], [2.031, 0.011, 12.818], [6.853, 0.012, 12.827], [7.375, 4.325, 14.97], [4.472, 7.259, 14.979], [1.558, 4.339, 14.976], [7.407, 7.403, 15.018], [1.521, 7.41, 15.034], [7.42, 1.29, 15.086], [1.521, 1.291, 15.098], [4.462, 4.338, 15.181], [4.467, 1.28, 15.297], [8.929, 5.854, 16.276], [8.934, 2.864, 16.329], [5.993, 2.843, 16.586], [2.936, 2.846, 16.594], [5.983, 5.841, 16.586], [2.945, 5.842, 16.597], [8.929, 8.802, 16.681], [5.958, 8.751, 16.699], [2.972, 8.753, 16.706], [7.499, 4.338, 18.146], [1.432, 4.338, 18.149], [7.463, 1.362, 18.217], [4.468, 4.333, 18.191], [1.468, 1.361, 18.219], [7.481, 7.265, 18.215], [1.448, 7.267, 18.218], [4.467, 7.267, 18.233], [4.467, 1.356, 18.253], [2.968, 2.846, 19.771], [2.973, 8.78, 19.807], [2.968, 5.798, 19.78], [8.934, 2.847, 19.754], [8.933, 8.785, 19.82], [8.934, 5.796, 19.776], [5.965, 2.845, 19.767], [5.96, 8.78, 19.806], [5.966, 5.797, 19.777], [4.467, 4.328, 21.352], [4.467, 1.342, 21.337], [4.466, 7.285, 21.341], [1.496, 4.328, 21.368], [1.497, 1.342, 21.35], [1.498, 7.287, 21.362], [7.44, 4.327, 21.366], [7.438, 1.343, 21.348], [7.438, 7.287, 21.36], [2.993, 2.825, 22.911], [2.997, 8.775, 22.949], [2.996, 5.825, 22.967], [8.936, 2.824, 22.872], [8.936, 8.775, 22.915], [8.936, 5.822, 22.923], [5.943, 2.825, 22.905], [5.939, 8.775, 22.945], [5.939, 5.824, 22.958]]}, "structure_relaxed_in_r2scan": {"lattice_angstrom": [[8.936, 0.0, 0.0], [0.0, 8.936, 0.0], [-2.431, -1.992, 42.768]], "species": ["Ga", "Ga", "Ga", "Ga", "Ga", "Ga", "Ga", "Ga", "Ga", "Ir", "Ir", "Ir", "Ir", "Ir", "Ir", "Ir", "Ir", "Ir", "Ga", "Ga", "Ga", "Ga", "Ga", "Ga", "Ga", "Ga", "Ga", "Te", "Te", "Te", "Te", "Cd", "Cd", "Cd", "Cd", "Te", "Te", "Te", "Te", "Zn", "Zn", "Zn", "Zn", "Te", "Te", "Te", "Te", "Cd", "Cd", "Cd", "Cd", "Te", "Te", "Te", "Te", "Zn", "Zn", "Zn", "Zn", "Te", "Te", "Te", "Te", "Cd", "Cd", "Cd", "Cd", "Te", "Te", "Te", "Te", "Zn", "Zn", "Zn", "Zn", "Te", "Te", "Te", "Te", "Cd", "Cd", "Cd", "Cd", "Te", "Te", "Te", "Te", "Zn", "Zn", "Zn", "Te", "Te", "Zn", "Te", "Te", "Ga", "Ga", "Ga", "Ga", "Ga", "Ga", "Ga", "Ga", "Ga", "Ir", "Ir", "Ir", "Ir", "Ir", "Ir", "Ir", "Ir", "Ir", "Ga", "Ga", "Ga", "Ga", "Ga", "Ga", "Ga", "Ga", "Ga", "Ir", "Ir", "Ir", "Ir", "Ir", "Ir", "Ir", "Ir", "Ir", "Ga", "Ga", "Ga", "Ga", "Ga", "Ga", "Ga", "Ga", "Ga", "Ir", "Ir", "Ir", "Ir", "Ir", "Ir", "Ir", "Ir", "Ir"], "cartesian_positions_angstrom": [[3.953, 6.321, -18.332], [0.915, 6.319, -18.345], [0.905, 3.255, -18.34], [3.964, 3.252, -18.338], [6.895, 6.327, -18.302], [3.983, 0.395, -18.274], [0.887, 0.392, -18.279], [6.889, 3.22, -18.272], [6.89, 0.43, -18.204], [2.438, 4.765, -16.886], [2.439, 7.81, -16.77], [8.375, 4.763, -16.793], [5.418, 4.769, -16.772], [2.43, 1.811, -16.719], [8.367, 7.822, -16.6], [5.434, 7.809, -16.564], [8.381, 1.812, -16.319], [5.426, 1.809, -16.298], [0.982, 6.256, -15.349], [3.874, 6.256, -15.274], [6.908, 6.212, -15.243], [1.001, 3.402, -15.223], [3.862, 3.393, -15.224], [3.852, 0.292, -15.146], [1.013, 0.29, -15.146], [6.891, 3.425, -15.096], [6.887, 0.259, -14.979], [2.422, 4.22, -12.949], [2.431, 8.914, -12.838], [7.187, 4.654, -12.742], [7.291, 0.127, -12.453], [2.118, 6.555, -11.198], [6.624, 2.439, -11.046], [2.184, 2.172, -11.007], [6.526, 6.824, -11.0], [4.318, 6.684, -9.347], [-0.042, 6.682, -9.364], [4.44, 2.242, -9.309], [8.904, 2.256, -9.298], [0.008, -0.01, -7.865], [0.013, 4.481, -7.841], [4.464, -0.008, -7.845], [4.461, 4.465, -7.832], [6.702, 8.936, -6.376], [6.702, 4.468, -6.376], [2.234, 0.0, -6.376], [2.234, 4.468, -6.376], [6.702, 6.702, -4.653], [6.702, 2.234, -4.653], [2.234, 6.702, -4.653], [2.234, 2.234, -4.653], [8.936, 6.702, -2.929], [0.0, 2.234, -2.929], [4.468, 6.702, -2.929], [4.468, 2.234, -2.929], [0.0, 0.0, -1.464], [0.0, 4.468, -1.464], [4.468, 0.0, -1.464], [4.468, 4.468, -1.464], [6.702, 8.936, 0.0], [6.702, 4.468, 0.0], [2.234, 0.0, 0.0], [2.234, 4.468, 0.0], [6.702, 6.702, 1.724], [6.702, 2.234, 1.724], [2.234, 6.702, 1.724], [2.234, 2.234, 1.724], [8.936, 6.702, 3.447], [0.0, 2.234, 3.447], [4.468, 6.702, 3.447], [4.468, 2.234, 3.447], [0.0, 0.0, 4.912], [0.0, 4.468, 4.912], [4.468, 0.0, 4.912], [4.468, 4.468, 4.912], [6.702, 8.936, 6.376], [6.702, 4.468, 6.376], [2.234, 0.0, 6.376], [2.234, 4.468, 6.376], [6.666, 6.714, 8.112], [6.581, 2.24, 8.119], [2.285, 6.713, 8.113], [2.373, 2.239, 8.117], [4.476, 1.797, 9.886], [8.941, 6.758, 9.748], [8.946, 2.252, 9.691], [4.47, 6.553, 9.954], [4.507, 4.09, 10.985], [8.956, 4.468, 11.136], [8.902, 0.069, 11.174], [2.27, 4.643, 12.526], [6.72, 4.634, 12.52], [4.312, 7.138, 12.608], [2.014, 0.014, 12.837], [6.869, 0.012, 12.851], [7.359, 4.333, 14.991], [4.469, 7.245, 15.036], [1.578, 4.344, 14.997], [7.414, 7.416, 15.061], [1.512, 7.42, 15.075], [7.415, 1.294, 15.115], [1.527, 1.292, 15.128], [4.464, 4.338, 15.208], [4.469, 1.294, 15.276], [8.93, 5.848, 16.266], [8.938, 2.863, 16.326], [5.999, 2.843, 16.626], [2.941, 2.845, 16.631], [5.99, 5.83, 16.614], [2.94, 5.832, 16.627], [8.931, 8.818, 16.715], [5.958, 8.762, 16.705], [2.974, 8.763, 16.706], [7.504, 4.343, 18.158], [1.429, 4.342, 18.159], [7.463, 1.37, 18.226], [4.47, 4.34, 18.211], [1.469, 1.37, 18.226], [7.483, 7.261, 18.213], [1.448, 7.263, 18.215], [4.47, 7.267, 18.234], [4.47, 1.362, 18.253], [2.971, 2.85, 19.77], [2.969, 8.784, 19.752], [2.965, 5.795, 19.777], [8.936, 2.852, 19.755], [8.933, 8.784, 19.792], [8.934, 5.802, 19.785], [5.967, 2.85, 19.774], [5.966, 8.784, 19.759], [5.971, 5.795, 19.781], [4.467, 4.331, 21.348], [4.467, 1.341, 21.302], [4.467, 7.288, 21.31], [1.486, 4.332, 21.369], [1.493, 1.346, 21.324], [1.493, 7.283, 21.336], [7.45, 4.332, 21.372], [7.442, 1.346, 21.329], [7.442, 7.283, 21.341], [2.99, 2.822, 22.885], [2.992, 8.782, 22.844], [2.99, 5.831, 22.936], [8.938, 2.823, 22.872], [8.936, 8.775, 22.86], [8.938, 5.823, 22.942], [5.945, 2.82, 22.885], [5.94, 8.782, 22.856], [5.942, 5.833, 22.937]]}}, {"contact_face": "(110)", "contact_strains_percent": [4.4, -1.6], "area_angstrom2": 79.8, "formula": "Cd20Ga43Ir41Te34Zn17", "electron_barrier_eV": 0.56, "hole_barrier_eV": 0.92, "interface_energy_J_per_m2": 0.77, "rough_electron_barriers_at_the_semiconductors_upper_and_lower_faces_from_the_field_in_its_middle_eV": [0.12, 0.99], "k_mesh": [4, 4, 1], "largest_force_eV_per_angstrom": 0.107, "relaxation_settled": true, "thickest_mixed_layer_angstrom": 0.0, "contact_atoms": 84, "contact_atoms_over_3.6_angstrom_from_the_semiconductors": 60, "structure_from_the_learned_potential": {"lattice_angstrom": [[8.936, 0.0, 0.0], [0.0, 8.936, 0.0], [-0.058, -2.74, 43.488]], "species": ["Ga", "Ga", "Ga", "Ga", "Ga", "Ga", "Ir", "Ir", "Ir", "Ir", "Ir", "Ir", "Ir", "Ir", "Ir", "Ir", "Ir", "Ga", "Ga", "Ga", "Ga", "Ga", "Ga", "Te", "Te", "Cd", "Cd", "Cd", "Cd", "Te", "Te", "Te", "Te", "Zn", "Zn", "Zn", "Zn", "Te", "Te", "Te", "Te", "Cd", "Cd", "Cd", "Cd", "Te", "Te", "Te", "Te", "Zn", "Zn", "Zn", "Zn", "Te", "Te", "Te", "Te", "Cd", "Cd", "Cd", "Cd", "Te", "Te", "Te", "Te", "Zn", "Zn", "Zn", "Zn", "Te", "Te", "Te", "Te", "Cd", "Cd", "Cd", "Cd", "Te", "Te", "Te", "Te", "Zn", "Zn", "Zn", "Zn", "Te", "Te", "Te", "Te", "Cd", "Cd", "Cd", "Cd", "Zn", "Ga", "Ir", "Ga", "Ga", "Ir", "Ga", "Ga", "Ga", "Ga", "Ir", "Ir", "Ir", "Ir", "Ir", "Ir", "Ir", "Ir", "Ir", "Ir", "Ga", "Ga", "Ga", "Ga", "Ga", "Ga", "Ir", "Ga", "Ir", "Ga", "Ir", "Ga", "Ir", "Ga", "Ir", "Ga", "Ir", "Ga", "Ir", "Ga", "Ir", "Ga", "Ir", "Ga", "Ir", "Ga", "Ir", "Ga", "Ir", "Ga", "Ir", "Ga", "Ir", "Ga", "Ir", "Ga", "Ir", "Ga", "Ir", "Ga", "Ir", "Ga"], "cartesian_positions_angstrom": [[6.675, 5.891, -15.627], [2.2, 3.007, -15.57], [2.206, 5.951, -15.572], [2.236, 0.025, -15.577], [6.712, 0.032, -15.517], [6.667, 2.859, -15.396], [8.889, 7.442, -15.659], [4.452, 4.469, -15.655], [8.9, 4.473, -15.648], [4.419, 7.453, -15.65], [8.841, 1.504, -15.631], [4.452, 1.491, -15.506], [6.562, 7.328, -13.618], [1.904, 1.55, -13.549], [1.976, 7.462, -13.552], [6.697, 4.41, -13.456], [2.228, 4.515, -13.441], [4.744, 0.072, -13.465], [8.858, 0.008, -13.435], [4.405, 3.124, -13.455], [4.371, 5.994, -13.442], [8.857, 3.095, -13.404], [8.847, 5.963, -13.424], [2.912, 0.043, -11.594], [7.083, 0.074, -11.543], [6.561, 2.901, -11.198], [6.641, 5.984, -11.072], [2.107, 2.991, -11.058], [2.129, 5.99, -11.054], [4.419, 2.37, -9.329], [4.432, 6.598, -9.328], [8.867, 2.329, -9.33], [8.894, 6.578, -9.307], [0.005, 0.002, -7.909], [0.004, 4.447, -7.791], [4.474, 0.014, -7.908], [4.47, 4.482, -7.785], [6.702, 8.936, -6.376], [6.702, 4.468, -6.376], [2.234, 0.0, -6.376], [2.234, 4.468, -6.376], [6.702, 6.702, -4.653], [6.702, 2.234, -4.653], [2.234, 6.702, -4.653], [2.234, 2.234, -4.653], [8.936, 6.702, -2.929], [0.0, 2.234, -2.929], [4.468, 6.702, -2.929], [4.468, 2.234, -2.929], [0.0, 0.0, -1.464], [0.0, 4.468, -1.464], [4.468, 0.0, -1.464], [4.468, 4.468, -1.464], [6.702, 8.936, 0.0], [6.702, 4.468, 0.0], [2.234, 0.0, 0.0], [2.234, 4.468, 0.0], [6.702, 6.702, 1.724], [6.702, 2.234, 1.724], [2.234, 6.702, 1.724], [2.234, 2.234, 1.724], [8.936, 6.702, 3.447], [0.0, 2.234, 3.447], [4.468, 6.702, 3.447], [4.468, 2.234, 3.447], [0.0, 0.0, 4.912], [0.0, 4.468, 4.912], [4.468, 0.0, 4.912], [4.468, 4.468, 4.912], [6.702, 8.936, 6.376], [6.702, 4.468, 6.376], [2.234, 0.0, 6.376], [2.234, 4.468, 6.376], [6.714, 6.704, 8.074], [6.72, 2.231, 8.087], [2.247, 6.706, 8.078], [2.252, 2.23, 8.086], [4.483, 6.727, 9.816], [8.943, 6.731, 9.815], [4.484, 2.208, 9.834], [8.953, 2.213, 9.836], [0.053, 4.477, 11.214], [4.484, 4.469, 11.211], [4.481, 0.007, 11.336], [0.079, 0.012, 11.334], [6.726, 4.495, 12.651], [2.261, 4.515, 12.696], [6.737, 8.731, 12.768], [2.271, 8.758, 12.786], [6.665, 6.253, 14.915], [2.221, 6.33, 14.93], [6.593, 3.153, 15.019], [2.106, 3.091, 15.025], [2.155, 0.289, 15.289], [6.618, 0.268, 15.31], [6.808, 7.684, 17.232], [-0.024, 6.16, 17.269], [4.433, 6.176, 17.288], [6.335, 1.733, 17.243], [4.306, 3.277, 17.3], [-0.132, 3.266, 17.317], [4.287, 0.255, 17.32], [-0.028, 0.177, 17.317], [2.265, 7.663, 17.315], [1.963, 1.75, 17.315], [2.168, 4.733, 17.366], [6.64, 4.728, 17.364], [-0.136, 1.731, 19.467], [4.455, 7.685, 19.471], [4.364, 1.743, 19.481], [-0.052, 7.672, 19.49], [4.414, 4.716, 19.509], [-0.073, 4.712, 19.511], [6.631, 0.243, 19.366], [2.158, 0.243, 19.415], [6.619, 3.216, 19.41], [6.645, 6.205, 19.424], [2.149, 3.228, 19.428], [2.18, 6.2, 19.437], [2.173, 7.695, 21.568], [4.411, 6.208, 21.566], [6.65, 7.695, 21.555], [-0.063, 6.199, 21.577], [2.182, 1.73, 21.57], [4.411, 0.245, 21.553], [6.634, 1.728, 21.563], [-0.061, 0.249, 21.552], [2.176, 4.71, 21.571], [4.412, 3.218, 21.577], [6.643, 4.707, 21.582], [-0.062, 3.209, 21.567], [-0.073, 7.692, 23.669], [2.178, 6.202, 23.672], [4.429, 7.691, 23.657], [6.643, 6.211, 23.678], [-0.05, 1.724, 23.676], [2.18, 0.247, 23.669], [4.416, 1.724, 23.685], [6.644, 0.234, 23.671], [-0.053, 4.713, 23.673], [2.178, 3.224, 23.677], [4.41, 4.717, 23.675], [6.644, 3.208, 23.684], [6.619, 7.694, 25.8], [-0.053, 6.216, 25.792], [2.2, 7.702, 25.748], [4.408, 6.225, 25.804], [6.631, 1.701, 25.773], [-0.065, 0.232, 25.792], [2.174, 1.734, 25.775], [4.41, 0.214, 25.808], [6.634, 4.723, 25.76], [-0.077, 3.224, 25.776], [2.163, 4.719, 25.773], [4.411, 3.235, 25.776]]}, "structure_relaxed_in_r2scan": {"lattice_angstrom": [[8.936, 0.0, 0.0], [0.0, 8.936, 0.0], [-0.027, -2.745, 43.458]], "species": ["Ga", "Ga", "Ga", "Ga", "Ga", "Ga", "Ir", "Ir", "Ir", "Ir", "Ir", "Ir", "Ir", "Ir", "Ir", "Ir", "Ir", "Ga", "Ga", "Ga", "Ga", "Ga", "Ga", "Te", "Te", "Cd", "Cd", "Cd", "Cd", "Te", "Te", "Te", "Te", "Zn", "Zn", "Zn", "Zn", "Te", "Te", "Te", "Te", "Cd", "Cd", "Cd", "Cd", "Te", "Te", "Te", "Te", "Zn", "Zn", "Zn", "Zn", "Te", "Te", "Te", "Te", "Cd", "Cd", "Cd", "Cd", "Te", "Te", "Te", "Te", "Zn", "Zn", "Zn", "Zn", "Te", "Te", "Te", "Te", "Cd", "Cd", "Cd", "Cd", "Te", "Te", "Te", "Te", "Zn", "Zn", "Zn", "Zn", "Te", "Te", "Te", "Te", "Cd", "Cd", "Cd", "Cd", "Zn", "Ga", "Ir", "Ga", "Ga", "Ir", "Ga", "Ga", "Ga", "Ga", "Ir", "Ir", "Ir", "Ir", "Ir", "Ir", "Ir", "Ir", "Ir", "Ir", "Ga", "Ga", "Ga", "Ga", "Ga", "Ga", "Ir", "Ga", "Ir", "Ga", "Ir", "Ga", "Ir", "Ga", "Ir", "Ga", "Ir", "Ga", "Ir", "Ga", "Ir", "Ga", "Ir", "Ga", "Ir", "Ga", "Ir", "Ga", "Ir", "Ga", "Ir", "Ga", "Ir", "Ga", "Ir", "Ga", "Ir", "Ga", "Ir", "Ga", "Ir", "Ga"], "cartesian_positions_angstrom": [[6.673, 5.882, -15.623], [2.196, 3.001, -15.572], [2.183, 5.965, -15.573], [2.229, 0.017, -15.571], [6.699, 0.025, -15.515], [6.678, 2.847, -15.406], [8.866, 7.452, -15.657], [4.439, 4.487, -15.674], [8.912, 4.48, -15.647], [4.377, 7.457, -15.666], [8.86, 1.493, -15.665], [4.462, 1.496, -15.523], [6.485, 7.297, -13.637], [1.93, 1.547, -13.553], [1.932, 7.456, -13.548], [6.736, 4.383, -13.479], [2.275, 4.504, -13.472], [4.742, 0.09, -13.464], [8.849, 0.034, -13.457], [4.447, 3.122, -13.481], [4.363, 5.986, -13.442], [8.87, 3.063, -13.419], [8.822, 5.968, -13.415], [2.915, 0.029, -11.591], [7.068, 0.098, -11.591], [6.568, 2.924, -11.173], [6.64, 5.999, -11.101], [2.128, 3.001, -11.076], [2.121, 5.98, -11.077], [4.428, 2.36, -9.315], [4.444, 6.597, -9.327], [8.88, 2.34, -9.331], [8.897, 6.588, -9.311], [0.004, 0.005, -7.921], [0.006, 4.459, -7.792], [4.474, 0.006, -7.911], [4.47, 4.483, -7.781], [6.702, 8.936, -6.376], [6.702, 4.468, -6.376], [2.234, 0.0, -6.376], [2.234, 4.468, -6.376], [6.702, 6.702, -4.653], [6.702, 2.234, -4.653], [2.234, 6.702, -4.653], [2.234, 2.234, -4.653], [8.936, 6.702, -2.929], [0.0, 2.234, -2.929], [4.468, 6.702, -2.929], [4.468, 2.234, -2.929], [0.0, 0.0, -1.464], [0.0, 4.468, -1.464], [4.468, 0.0, -1.464], [4.468, 4.468, -1.464], [6.702, 8.936, 0.0], [6.702, 4.468, 0.0], [2.234, 0.0, 0.0], [2.234, 4.468, 0.0], [6.702, 6.702, 1.724], [6.702, 2.234, 1.724], [2.234, 6.702, 1.724], [2.234, 2.234, 1.724], [8.936, 6.702, 3.447], [0.0, 2.234, 3.447], [4.468, 6.702, 3.447], [4.468, 2.234, 3.447], [0.0, 0.0, 4.912], [0.0, 4.468, 4.912], [4.468, 0.0, 4.912], [4.468, 4.468, 4.912], [6.702, 8.936, 6.376], [6.702, 4.468, 6.376], [2.234, 0.0, 6.376], [2.234, 4.468, 6.376], [6.708, 6.702, 8.083], [6.712, 2.232, 8.092], [2.243, 6.704, 8.085], [2.242, 2.231, 8.091], [4.477, 6.739, 9.815], [8.942, 6.743, 9.812], [4.476, 2.227, 9.831], [8.945, 2.231, 9.834], [0.041, 4.495, 11.225], [4.48, 4.487, 11.224], [4.462, 0.027, 11.34], [0.049, 0.027, 11.338], [6.724, 4.507, 12.68], [2.255, 4.537, 12.712], [6.715, 8.742, 12.762], [2.249, 8.794, 12.775], [6.662, 6.23, 14.991], [2.218, 6.302, 14.987], [6.647, 3.132, 15.064], [2.15, 3.081, 15.058], [2.188, 0.271, 15.314], [6.653, 0.264, 15.351], [6.865, 7.707, 17.275], [0.004, 6.152, 17.298], [4.457, 6.162, 17.306], [6.375, 1.707, 17.31], [4.336, 3.275, 17.312], [-0.1, 3.268, 17.324], [4.317, 0.267, 17.333], [0.022, 0.17, 17.33], [2.334, 7.671, 17.329], [1.989, 1.728, 17.357], [2.182, 4.709, 17.376], [6.649, 4.703, 17.377], [-0.171, 1.729, 19.458], [4.488, 7.679, 19.46], [4.321, 1.743, 19.487], [-0.013, 7.667, 19.486], [4.411, 4.714, 19.505], [-0.078, 4.708, 19.505], [6.629, 0.232, 19.408], [2.16, 0.226, 19.433], [6.598, 3.217, 19.439], [6.661, 6.199, 19.43], [2.134, 3.23, 19.443], [2.192, 6.194, 19.443], [2.2, 7.689, 21.565], [4.417, 6.203, 21.562], [6.665, 7.685, 21.562], [-0.057, 6.195, 21.571], [2.105, 1.729, 21.551], [4.396, 0.235, 21.545], [6.579, 1.727, 21.561], [-0.083, 0.24, 21.545], [2.163, 4.71, 21.572], [4.378, 3.224, 21.571], [6.631, 4.71, 21.592], [-0.1, 3.212, 21.557], [-0.057, 7.69, 23.66], [2.174, 6.201, 23.662], [4.424, 7.691, 23.652], [6.64, 6.201, 23.676], [-0.099, 1.725, 23.648], [2.161, 0.242, 23.66], [4.362, 1.725, 23.652], [6.627, 0.23, 23.66], [-0.065, 4.706, 23.657], [2.15, 3.218, 23.662], [4.388, 4.714, 23.663], [6.615, 3.216, 23.674], [6.628, 7.689, 25.766], [-0.061, 6.196, 25.76], [2.205, 7.693, 25.74], [4.412, 6.218, 25.782], [6.624, 1.713, 25.737], [-0.079, 0.244, 25.766], [2.154, 1.729, 25.745], [4.413, 0.223, 25.784], [6.625, 4.717, 25.75], [-0.081, 3.221, 25.757], [2.155, 4.716, 25.74], [4.395, 3.231, 25.75]]}}, {"contact_face": "(110)", "contact_strains_percent": [4.4, -1.6], "area_angstrom2": 79.8, "formula": "Cd17Ga43Ir37Te36Zn20", "electron_barrier_eV": 0.51, "hole_barrier_eV": 0.97, "interface_energy_J_per_m2": 1.0, "rough_electron_barriers_at_the_semiconductors_upper_and_lower_faces_from_the_field_in_its_middle_eV": [0.7, 0.32], "k_mesh": [4, 2, 1], "largest_force_eV_per_angstrom": 0.107, "relaxation_settled": true, "thickest_mixed_layer_angstrom": 0.0, "contact_atoms": 80, "contact_atoms_over_3.6_angstrom_from_the_semiconductors": 60, "structure_from_the_learned_potential": {"lattice_angstrom": [[4.468, 4.468, 0.0], [-8.936, 8.936, 0.0], [-1.269, 1.089, 44.351]], "species": ["Ga", "Ga", "Ga", "Ga", "Ir", "Ga", "Ir", "Ir", "Ga", "Ir", "Ir", "Ir", "Ir", "Ir", "Ir", "Ga", "Ga", "Ga", "Ga", "Ga", "Ga", "Ir", "Zn", "Cd", "Zn", "Zn", "Zn", "Te", "Te", "Te", "Te", "Cd", "Cd", "Cd", "Cd", "Te", "Te", "Te", "Te", "Zn", "Zn", "Zn", "Zn", "Te", "Te", "Te", "Te", "Cd", "Cd", "Cd", "Cd", "Te", "Te", "Te", "Te", "Zn", "Zn", "Zn", "Zn", "Te", "Te", "Te", "Te", "Cd", "Cd", "Cd", "Cd", "Te", "Te", "Te", "Te", "Zn", "Zn", "Zn", "Zn", "Te", "Te", "Te", "Te", "Cd", "Cd", "Cd", "Cd", "Te", "Te", "Te", "Te", "Zn", "Zn", "Zn", "Zn", "Te", "Te", "Te", "Te", "Ga", "Ga", "Ga", "Ga", "Ir", "Ga", "Ga", "Ir", "Ga", "Ir", "Ir", "Ir", "Ir", "Ir", "Ir", "Ir", "Ga", "Ga", "Ga", "Ga", "Ga", "Ga", "Ir", "Ga", "Ir", "Ga", "Ir", "Ga", "Ir", "Ga", "Ir", "Ga", "Ir", "Ga", "Ir", "Ga", "Ir", "Ga", "Ir", "Ga", "Ir", "Ga", "Ir", "Ga", "Ir", "Ga", "Ir", "Ga", "Ir", "Ga", "Ir", "Ga", "Ir", "Ga", "Ir", "Ga", "Ir", "Ga"], "cartesian_positions_angstrom": [[0.105, 4.183, -18.638], [-0.737, 9.367, -18.565], [2.347, 6.425, -18.542], [-2.838, 7.199, -18.503], [-2.499, 4.542, -18.686], [-3.577, 12.391, -18.501], [-5.494, 7.546, -18.707], [-0.326, 6.84, -18.744], [-5.909, 10.09, -18.4], [0.533, 1.522, -18.709], [2.733, 3.798, -18.62], [-3.313, 9.779, -18.641], [-4.099, 6.019, -16.594], [0.964, 5.452, -16.573], [-0.736, 2.959, -16.553], [0.705, 7.963, -16.577], [3.883, 4.894, -16.558], [-4.338, 8.554, -16.559], [-1.578, 5.542, -16.443], [-2.121, 10.894, -16.501], [1.76, 2.825, -16.381], [-4.648, 11.229, -16.378], [0.07, 4.271, -14.427], [2.293, 6.573, -14.431], [-4.375, 5.274, -14.283], [-4.539, 9.785, -14.278], [-4.492, 12.528, -14.232], [-2.234, 9.055, -12.933], [-6.731, 8.929, -12.912], [-2.204, 4.538, -12.693], [2.253, 4.303, -12.626], [-6.648, 6.728, -11.086], [-2.246, 6.915, -11.051], [2.236, 6.704, -10.981], [-6.729, 10.926, -10.907], [-4.42, 11.15, -9.324], [-4.463, 6.723, -9.315], [-0.025, 6.717, -9.316], [-0.022, 2.221, -9.254], [0.005, 8.946, -7.837], [-4.462, 8.94, -7.828], [-0.004, -0.034, -7.822], [-0.001, 4.488, -7.824], [-2.234, 8.936, -6.376], [-6.702, 8.936, -6.376], [2.234, 4.468, -6.376], [-2.234, 4.468, -6.376], [-2.234, 6.702, -4.653], [-6.702, 6.702, -4.653], [2.234, 2.234, -4.653], [2.234, 6.702, -4.653], [0.0, 6.702, -2.929], [-4.468, 6.702, -2.929], [-4.468, 11.169, -2.929], [0.0, 2.234, -2.929], [0.0, 8.936, -1.464], [-4.468, 8.936, -1.464], [0.0, 0.0, -1.464], [0.0, 4.468, -1.464], [-2.234, 8.936, 0.0], [-6.702, 8.936, 0.0], [2.234, 4.468, 0.0], [-2.234, 4.468, 0.0], [-2.234, 6.702, 1.724], [-6.702, 6.702, 1.724], [2.234, 2.234, 1.724], [2.234, 6.702, 1.724], [0.0, 6.702, 3.447], [-4.468, 6.702, 3.447], [-4.468, 11.169, 3.447], [0.0, 2.234, 3.447], [0.0, 8.936, 4.912], [-4.468, 8.936, 4.912], [0.0, 0.0, 4.912], [0.0, 4.468, 4.912], [-2.234, 8.936, 6.376], [-6.702, 8.936, 6.376], [2.234, 4.468, 6.376], [-2.234, 4.468, 6.376], [-2.174, 6.698, 8.102], [-6.724, 6.697, 8.084], [2.203, 2.237, 8.075], [2.259, 6.707, 8.112], [-4.469, 6.66, 9.767], [-4.508, 11.169, 9.81], [0.04, 6.703, 9.874], [0.03, 2.273, 9.881], [-4.49, 8.902, 11.204], [-8.926, 8.943, 11.258], [-4.473, 4.494, 11.364], [0.042, 4.496, 11.422], [-2.316, 8.741, 12.655], [-6.694, 8.575, 12.71], [2.349, 4.62, 12.84], [-2.234, 4.664, 12.749], [-4.124, 11.231, 14.722], [-6.676, 9.9, 15.041], [-5.579, 7.126, 14.994], [-2.818, 6.733, 15.225], [-2.654, 9.351, 15.224], [2.341, 6.094, 15.269], [-0.266, 8.758, 15.352], [2.697, 3.411, 15.254], [0.216, 3.735, 15.349], [-2.264, 4.136, 15.332], [-6.686, 8.613, 17.189], [-4.505, 10.892, 17.276], [-1.571, 7.852, 17.407], [-3.731, 5.66, 17.443], [1.419, 4.929, 17.39], [-0.849, 2.623, 17.421], [4.156, 4.574, 17.04], [-1.116, 5.337, 17.251], [-4.142, 8.313, 17.194], [1.79, 2.3, 17.364], [1.031, 7.495, 17.37], [-1.91, 10.488, 17.364], [-5.26, 7.145, 19.402], [-5.66, 9.732, 19.356], [-2.274, 4.155, 19.514], [-2.663, 6.772, 19.479], [0.672, 1.146, 19.384], [0.317, 3.775, 19.44], [-3.081, 9.39, 19.46], [-3.4, 11.991, 19.35], [-0.075, 6.379, 19.463], [-0.44, 8.991, 19.45], [2.956, 3.403, 19.44], [2.545, 5.992, 19.466], [-3.801, 5.652, 21.527], [-4.176, 8.256, 21.536], [-0.778, 2.651, 21.541], [-1.169, 5.274, 21.563], [-6.759, 8.622, 21.481], [1.814, 2.282, 21.502], [-1.55, 7.896, 21.546], [-1.932, 10.504, 21.52], [1.433, 4.889, 21.517], [1.062, 7.496, 21.53], [-4.531, 10.867, 21.526], [4.047, 4.521, 21.545], [-2.315, 4.157, 23.602], [-2.674, 6.767, 23.605], [0.723, 1.165, 23.6], [0.329, 3.764, 23.624], [-5.271, 7.121, 23.604], [-5.651, 9.752, 23.606], [-0.006, 6.365, 23.626], [-0.445, 8.999, 23.619], [2.901, 3.433, 23.62], [2.578, 6.011, 23.632], [-3.084, 9.392, 23.618], [-3.426, 11.977, 23.606]]}, "structure_relaxed_in_r2scan": {"lattice_angstrom": [[4.468, 4.468, 0.0], [-8.936, 8.936, 0.0], [-1.267, 1.083, 44.316]], "species": ["Ga", "Ga", "Ga", "Ga", "Ir", "Ga", "Ir", "Ir", "Ga", "Ir", "Ir", "Ir", "Ir", "Ir", "Ir", "Ga", "Ga", "Ga", "Ga", "Ga", "Ga", "Ir", "Zn", "Cd", "Zn", "Zn", "Zn", "Te", "Te", "Te", "Te", "Cd", "Cd", "Cd", "Cd", "Te", "Te", "Te", "Te", "Zn", "Zn", "Zn", "Zn", "Te", "Te", "Te", "Te", "Cd", "Cd", "Cd", "Cd", "Te", "Te", "Te", "Te", "Zn", "Zn", "Zn", "Zn", "Te", "Te", "Te", "Te", "Cd", "Cd", "Cd", "Cd", "Te", "Te", "Te", "Te", "Zn", "Zn", "Zn", "Zn", "Te", "Te", "Te", "Te", "Cd", "Cd", "Cd", "Cd", "Te", "Te", "Te", "Te", "Zn", "Zn", "Zn", "Zn", "Te", "Te", "Te", "Te", "Ga", "Ga", "Ga", "Ga", "Ir", "Ga", "Ga", "Ir", "Ga", "Ir", "Ir", "Ir", "Ir", "Ir", "Ir", "Ir", "Ga", "Ga", "Ga", "Ga", "Ga", "Ga", "Ir", "Ga", "Ir", "Ga", "Ir", "Ga", "Ir", "Ga", "Ir", "Ga", "Ir", "Ga", "Ir", "Ga", "Ir", "Ga", "Ir", "Ga", "Ir", "Ga", "Ir", "Ga", "Ir", "Ga", "Ir", "Ga", "Ir", "Ga", "Ir", "Ga", "Ir", "Ga", "Ir", "Ga", "Ir", "Ga"], "cartesian_positions_angstrom": [[0.108, 4.189, -18.612], [-0.762, 9.348, -18.511], [2.348, 6.426, -18.542], [-2.811, 7.232, -18.476], [-2.472, 4.53, -18.641], [-3.553, 12.416, -18.473], [-5.502, 7.541, -18.696], [-0.314, 6.843, -18.74], [-5.928, 10.051, -18.357], [0.537, 1.536, -18.711], [2.718, 3.806, -18.587], [-3.302, 9.798, -18.655], [-4.067, 6.031, -16.611], [0.975, 5.46, -16.574], [-0.748, 2.956, -16.553], [0.691, 7.961, -16.576], [3.908, 4.923, -16.56], [-4.296, 8.569, -16.592], [-1.548, 5.625, -16.433], [-2.11, 10.904, -16.536], [1.737, 2.787, -16.388], [-4.664, 11.251, -16.411], [0.063, 4.275, -14.454], [2.28, 6.57, -14.436], [-4.398, 5.181, -14.327], [-4.558, 9.759, -14.333], [-4.488, 12.564, -14.266], [-2.239, 9.024, -12.952], [-6.733, 8.937, -12.893], [-2.199, 4.552, -12.694], [2.244, 4.296, -12.628], [-6.651, 6.707, -11.12], [-2.256, 6.916, -11.049], [2.231, 6.704, -10.991], [-6.72, 10.927, -10.903], [-4.41, 11.15, -9.324], [-4.474, 6.726, -9.318], [-0.027, 6.723, -9.316], [-0.023, 2.216, -9.256], [0.005, 8.952, -7.844], [-4.464, 8.942, -7.834], [-0.006, -0.037, -7.828], [-0.002, 4.488, -7.833], [-2.234, 8.936, -6.376], [-6.702, 8.936, -6.376], [2.234, 4.468, -6.376], [-2.234, 4.468, -6.376], [-2.234, 6.702, -4.653], [-6.702, 6.702, -4.653], [2.234, 2.234, -4.653], [2.234, 6.702, -4.653], [0.0, 6.702, -2.929], [-4.468, 6.702, -2.929], [-4.468, 11.169, -2.929], [0.0, 2.234, -2.929], [0.0, 8.936, -1.464], [-4.468, 8.936, -1.464], [0.0, 0.0, -1.464], [0.0, 4.468, -1.464], [-2.234, 8.936, 0.0], [-6.702, 8.936, 0.0], [2.234, 4.468, 0.0], [-2.234, 4.468, 0.0], [-2.234, 6.702, 1.724], [-6.702, 6.702, 1.724], [2.234, 2.234, 1.724], [2.234, 6.702, 1.724], [0.0, 6.702, 3.447], [-4.468, 6.702, 3.447], [-4.468, 11.169, 3.447], [0.0, 2.234, 3.447], [0.0, 8.936, 4.912], [-4.468, 8.936, 4.912], [0.0, 0.0, 4.912], [0.0, 4.468, 4.912], [-2.234, 8.936, 6.376], [-6.702, 8.936, 6.376], [2.234, 4.468, 6.376], [-2.234, 4.468, 6.376], [-2.193, 6.696, 8.121], [-6.737, 6.697, 8.101], [2.198, 2.235, 8.084], [2.238, 6.709, 8.124], [-4.486, 6.669, 9.771], [-4.525, 11.181, 9.816], [0.027, 6.695, 9.874], [0.018, 2.27, 9.86], [-4.519, 8.916, 11.22], [-8.963, 8.961, 11.263], [-4.486, 4.485, 11.36], [0.026, 4.47, 11.413], [-2.336, 8.7, 12.671], [-6.754, 8.548, 12.727], [2.32, 4.656, 12.867], [-2.241, 4.691, 12.718], [-4.139, 11.208, 14.7], [-6.728, 9.916, 15.041], [-5.63, 7.13, 15.088], [-2.82, 6.726, 15.299], [-2.673, 9.324, 15.238], [2.358, 6.109, 15.281], [-0.27, 8.754, 15.357], [2.721, 3.409, 15.272], [0.223, 3.755, 15.363], [-2.256, 4.178, 15.327], [-6.65, 8.621, 17.226], [-4.487, 10.887, 17.312], [-1.512, 7.879, 17.459], [-3.759, 5.66, 17.486], [1.416, 4.954, 17.41], [-0.823, 2.606, 17.42], [4.223, 4.593, 16.951], [-1.088, 5.376, 17.207], [-4.108, 8.308, 17.211], [1.801, 2.322, 17.358], [1.05, 7.496, 17.341], [-1.9, 10.485, 17.378], [-5.263, 7.158, 19.419], [-5.642, 9.743, 19.351], [-2.272, 4.137, 19.505], [-2.647, 6.772, 19.466], [0.696, 1.148, 19.372], [0.308, 3.78, 19.42], [-3.077, 9.397, 19.466], [-3.406, 12.003, 19.339], [-0.064, 6.385, 19.47], [-0.432, 8.995, 19.476], [2.952, 3.397, 19.44], [2.567, 5.989, 19.448], [-3.783, 5.664, 21.518], [-4.174, 8.261, 21.542], [-0.766, 2.634, 21.531], [-1.157, 5.271, 21.538], [-6.756, 8.626, 21.471], [1.821, 2.287, 21.495], [-1.558, 7.896, 21.559], [-1.924, 10.509, 21.521], [1.44, 4.893, 21.501], [1.07, 7.495, 21.526], [-4.53, 10.868, 21.528], [4.051, 4.518, 21.528], [-2.291, 4.16, 23.583], [-2.681, 6.764, 23.61], [0.724, 1.16, 23.576], [0.354, 3.765, 23.609], [-5.27, 7.112, 23.612], [-5.654, 9.752, 23.603], [-0.011, 6.354, 23.617], [-0.426, 9.007, 23.614], [2.907, 3.441, 23.614], [2.573, 6.0, 23.621], [-3.077, 9.404, 23.609], [-3.417, 11.986, 23.592]]}}, {"contact_face": "(210)", "contact_strains_percent": [4.4, -6.6], "area_angstrom2": 39.9, "formula": "Cd7Ga20Ir16Te14Zn7", "electron_barrier_eV": 0.41, "hole_barrier_eV": 1.06, "interface_energy_J_per_m2": 0.79, "k_mesh": [4, 4, 1], "largest_force_eV_per_angstrom": 0.104, "relaxation_settled": true, "thickest_mixed_layer_angstrom": 0.0, "contact_atoms": 36, "contact_atoms_over_3.6_angstrom_from_the_semiconductors": 27, "structure_from_the_learned_potential": {"lattice_angstrom": [[4.468, 4.468, 0.0], [-4.468, 4.468, 0.0], [2.131, 0.635, 36.397]], "species": ["Ga", "Ga", "Ir", "Ir", "Ga", "Ga", "Ir", "Ga", "Ga", "Cd", "Te", "Te", "Zn", "Zn", "Te", "Te", "Cd", "Cd", "Te", "Te", "Zn", "Zn", "Te", "Te", "Cd", "Cd", "Te", "Te", "Zn", "Zn", "Te", "Te", "Cd", "Cd", "Te", "Te", "Zn", "Ga", "Ga", "Ir", "Ga", "Ga", "Ir", "Ir", "Ga", "Ga", "Ir", "Ir", "Ga", "Ga", "Ir", "Ir", "Ga", "Ga", "Ir", "Ir", "Ga", "Ga", "Ir", "Ir", "Ga", "Ga", "Ir", "Ir"], "cartesian_positions_angstrom": [[-3.588, 3.961, -14.492], [-1.208, 6.317, -14.486], [0.736, 1.975, -13.991], [2.829, 4.33, -13.296], [-1.745, 2.315, -13.19], [0.43, 4.344, -12.932], [-1.953, 4.723, -12.67], [0.211, 0.646, -11.823], [-1.602, 6.931, -11.659], [-2.122, 3.267, -10.464], [0.248, 2.174, -9.37], [-0.041, 6.75, -9.31], [-0.02, 0.021, -7.831], [0.015, 4.496, -7.841], [2.234, 4.468, -6.376], [-2.234, 4.468, -6.376], [2.234, 2.234, -4.653], [2.234, 6.702, -4.653], [0.0, 6.702, -2.929], [0.0, 2.234, -2.929], [0.0, 0.0, -1.464], [0.0, 4.468, -1.464], [2.234, 4.468, 0.0], [-2.234, 4.468, 0.0], [2.234, 2.234, 1.724], [2.234, 6.702, 1.724], [0.0, 6.702, 3.447], [0.0, 2.234, 3.447], [0.0, 0.0, 4.912], [0.0, 4.468, 4.912], [2.234, 4.468, 6.376], [-2.234, 4.468, 6.376], [2.25, 2.238, 8.093], [2.193, 6.692, 8.097], [-0.005, 6.668, 9.847], [-0.026, 2.334, 9.837], [-3.823, 4.559, 10.976], [-0.563, 3.67, 12.242], [1.277, 6.049, 12.345], [-2.853, 3.879, 13.11], [1.374, 1.798, 13.521], [3.678, 4.171, 13.573], [1.239, 4.204, 13.935], [-1.068, 2.156, 14.423], [-1.242, 4.653, 14.951], [0.906, 6.786, 15.015], [-3.748, 4.806, 15.77], [-1.561, 7.083, 15.666], [0.467, 2.815, 16.343], [2.708, 5.055, 16.345], [-1.982, 3.046, 17.148], [0.246, 5.265, 16.954], [-2.201, 5.522, 17.745], [-0.004, 7.723, 17.738], [-0.181, 1.234, 18.456], [1.991, 3.529, 18.416], [-0.452, 3.71, 19.146], [1.807, 5.971, 19.116], [-2.908, 3.95, 19.898], [-0.662, 6.2, 19.713], [1.332, 1.944, 20.517], [3.58, 4.194, 20.546], [-1.104, 2.151, 21.21], [1.089, 4.448, 21.103]]}, "structure_relaxed_in_r2scan": {"lattice_angstrom": [[4.468, 4.468, 0.0], [-4.468, 4.468, 0.0], [2.135, 0.565, 36.39]], "species": ["Ga", "Ga", "Ir", "Ir", "Ga", "Ga", "Ir", "Ga", "Ga", "Cd", "Te", "Te", "Zn", "Zn", "Te", "Te", "Cd", "Cd", "Te", "Te", "Zn", "Zn", "Te", "Te", "Cd", "Cd", "Te", "Te", "Zn", "Zn", "Te", "Te", "Cd", "Cd", "Te", "Te", "Zn", "Ga", "Ga", "Ir", "Ga", "Ga", "Ir", "Ir", "Ga", "Ga", "Ir", "Ir", "Ga", "Ga", "Ir", "Ir", "Ga", "Ga", "Ir", "Ir", "Ga", "Ga", "Ir", "Ir", "Ga", "Ga", "Ir", "Ir"], "cartesian_positions_angstrom": [[-3.543, 3.93, -14.404], [-1.134, 6.312, -14.45], [0.77, 1.995, -14.015], [2.922, 4.308, -13.422], [-1.703, 2.311, -13.196], [0.515, 4.351, -12.919], [-1.889, 4.732, -12.669], [0.275, 0.692, -11.866], [-1.335, 6.941, -11.734], [-2.158, 3.249, -10.467], [0.209, 2.159, -9.38], [-0.064, 6.753, -9.274], [-0.027, 0.042, -7.826], [0.011, 4.458, -7.855], [2.234, 4.468, -6.376], [-2.234, 4.468, -6.376], [2.234, 2.234, -4.653], [2.234, 6.702, -4.653], [0.0, 6.702, -2.929], [0.0, 2.234, -2.929], [0.0, 0.0, -1.464], [0.0, 4.468, -1.464], [2.234, 4.468, 0.0], [-2.234, 4.468, 0.0], [2.234, 2.234, 1.724], [2.234, 6.702, 1.724], [0.0, 6.702, 3.447], [0.0, 2.234, 3.447], [0.0, 0.0, 4.912], [0.0, 4.468, 4.912], [2.234, 4.468, 6.376], [-2.234, 4.468, 6.376], [2.208, 2.235, 8.09], [2.224, 6.691, 8.111], [-0.011, 6.68, 9.794], [-0.02, 2.35, 9.882], [-3.864, 4.532, 10.981], [-0.592, 3.626, 12.29], [1.1, 6.089, 12.344], [-2.888, 3.895, 13.129], [1.398, 1.846, 13.534], [3.637, 4.223, 13.589], [1.196, 4.274, 13.995], [-1.05, 2.195, 14.475], [-1.242, 4.74, 14.866], [0.887, 6.808, 14.985], [-3.742, 4.81, 15.781], [-1.575, 7.105, 15.702], [0.465, 2.822, 16.361], [2.715, 5.071, 16.34], [-1.993, 3.037, 17.194], [0.253, 5.268, 16.935], [-2.184, 5.52, 17.721], [0.0, 7.724, 17.728], [-0.148, 1.213, 18.456], [1.998, 3.527, 18.413], [-0.428, 3.693, 19.162], [1.847, 5.953, 19.14], [-2.872, 3.935, 19.939], [-0.624, 6.179, 19.682], [1.388, 1.927, 20.493], [3.615, 4.155, 20.55], [-1.036, 2.109, 21.166], [1.137, 4.419, 21.089]]}}], "notes_on_the_results": {"notes": ["in cell 1 the two interfaces together are rich in the semiconductor's anions, as the search could choose among a face's endings and add atoms; a real contact with fewer to draw on could have another barrier", "at electron barriers under 0.16 eV the Fermi level is inside r²SCAN's own conduction band, whose electrons may hold the barrier up", "the search could add or remove atoms at the chemical potentials given, as if from a reservoir, and the interface energy includes what that gained; had the two crystals been their only source, with pure elements left over or the alloy's proportions shifted, the same cells would give 1.23 J/m², or less if those elements reacted in turn", "along (001) this ordered alloy is a stack of pure planes, and the search tried only three of each face's four endings, so which parent compound's layer meets the contact, and a surplus of up to a plane, may come from that limit or from only a slight preference"]}, "run_times": ["structure search with the learned potential PET-MAD, 6 runs (64 to 155 atoms): 269 to 465 s each on 16 vCPUs (Intel Xeon).", "r²SCAN relaxation in our DFT code, 4 runs (64 to 155 atoms): 72 to 360 s each on 16 vCPUs (AMD EPYC).", "r²SCAN single point in our DFT code (149 atoms): 996 s on 60 vCPUs (Intel Xeon).", "r²SCAN single point in our DFT code, 2 runs (153 to 155 atoms): 228 to 330 s each on 60 vCPUs (AMD EPYC, Intel Xeon).", "r²SCAN single point in our DFT code (64 atoms): 78 s on 16 vCPUs (AMD EPYC)."]}